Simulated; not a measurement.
{"formula": "PbSe", "space_group": "I4/mmm", "property": "refractive index and optical absorption", "method": {"name": "r²SCAN+rVV10 by independent particles, moved to HSE06's gap, without excitons, local fields, phonons or spin–orbit coupling", "program": "dft", "known_error": "In our tests on 54 crystals with direct gaps over 1.2 eV, it missed the refractive index measured below the gap by 3% on average, while Abbe numbers were about a quarter too high, and absorption near the edge was often only half the measured."}, "notes": ["Local fields would lower the index and the absorption most for light polarised perpendicular to its layers. In our tests on four layered semiconductors, that index less the one within the layers was 0.2 to 0.6 too high, so a large birefringence may be half the real one, and a small one many times too small or of the wrong sign. If p, d or f levels of Pb form a band edge, spin–orbit coupling mixes them, which can brighten a weak or forbidden transition, though not one that parity forbids.", "The onsets share the error of HSE06's gap. In our tests on 56 compounds of Tl, Pb or Bi, HSE06 without spin–orbit coupling missed the measured gap by 0.5 eV on average, and was usually too wide.", "Coordinates of k are in the reciprocal axes of the conventional cell.", "The remaining notes are on the crystal's structure and ground state.", "With spin–orbit coupling a gap in r²SCAN+rVV10 is usually too narrow, so it needn't be nearer the real one than the gap without."], "caution": "Some of these results are doubtful; see the notes after them.", "structure": {"cell": {"a": 4.348, "c": 13.076}, "sites": [["Pb", "4e", 0, 0, 0.1408], ["Se", "4e", 0, 0, 0.354]], "relaxed_in": "r²SCAN+rVV10", "starting_structure": "a calculated one from the Alexandria database"}, "values": {"refractive_index_at_long_wavelengths": 3.59, "electronic_permittivity": 12.9, "refractive_index_at_589_nm": 4.77, "refractive_index_at_589_nm_by_polarisation": {"across c": 5.25, "along c": 3.66}, "birefringence_at_long_wavelengths": 0.598, "birefringence_at_589_nm": 1.584, "abbe_number": null, "onset_of_direct_absorption_at_1_per_μm_eV": 1.68, "onset_above_band_gap_eV": 0.68, "onset_of_direct_absorption_at_10_per_μm_eV": 2.07, "direct_absorption_at_589_nm_per_μm": 11, "efficiency_of_an_ideal_solar_cell_0.5_μm_thick_by_direct_absorption_percent": 14.6}, "measured": ["Measured on PbSe (NaCl type, Fm-3m): electronic permittivity 22.9 (300 K).", "Measured on PbSe (cubic): electronic permittivity 22.9 (high-frequency limit).", "Measured on PbSe (cubic, Fm-3m): electronic permittivity 24.", "Measured on PbSe (Fm-3m): refractive index 4.75 (at 10000 nm, 300 K).", "Measured on PbSe (rock salt, Fm-3m): refractive index 4.8 (300 K).", "Measured on PbSe (Fm-3m): refractive index 4.6 (at 3000 nm).", "Measured on PbSe (NaCl-type, Fm-3m): refractive index 4.54 (at 6000 nm).", "Measured on PbSe (Fm-3m): refractive index 4.65 (at 1240 nm).", "Measured on PbSe (Fm-3m): refractive index 4.59 (at 3000 nm, average of several specimens, reflection).", "Measured on PbSe (Fm-3m): refractive index 4.74 (at 10420 nm)."], "ground_state": {"method": "r²SCAN+rVV10", "program": "dft", "energy_above_hull_meV_per_atom": 93, "magnetic_order": "none"}, "notes_on_the_results": {"notes": ["Every transition is moved up by 0.27 eV, which makes the least direct gap 1.67 eV, as in HSE06. The band gap in HSE06 is 1.00 eV, and without phonons nothing is absorbed between the two.", "The transition across r²SCAN+rVV10's least direct gap, at a point near k = (0.35, 0, 1), is weak: its Kane energy 2|p|²/m is 0.52 eV, as a mean over polarisations (0.00 across c and 1.6 along c). The first transition at that point whose mean Kane energy is 1 eV or more lies 0.81 eV higher.", "Up to 9 eV, the mean ε₂, smoothed by 0.1 eV, has peaks of 29 at 3.1 eV and 4.3 at 8.2 eV.", "Light of 589 nm lies above the direct gap, so the index there is the real part of a complex one, which we haven't tested and which can change fast with the wavelength. The mean index rises by 0.4490 from 656 to 486 nm, for an Abbe number of 8.4, which doesn't count, since the crystal absorbs at or near those wavelengths.", "Sunlight (AM1.5G) offers 48.2 mA/cm² above the band gap of 1.00 eV, of which a film 500 nm thick on a mirror, with no reflection at its front, absorbs 23.0 by direct transitions. With only the radiative loss of a perfect absorber with that gap, a film's efficiency would be 14.6%. With so indirect a gap a real film also absorbs with a phonon's help, as silicon does, and could be far more efficient.", "Spin–orbit coupling, which is left out, narrows the least direct gap by 0.52 eV, and may move the onsets by as much. A solar cell's efficiency could be far from this one.", "The remaining notes are on the crystal's structure and ground state.", "The crystal lies 93 meV per atom above another structure of this formula, a measured one (COD 9011360) in space group Fm-3m.", "Spin–orbit coupling narrows the gap in r²SCAN+rVV10 little, if at all. In our tests on such compounds of Pb, Bi or Po, that gap was typically 20 to 30% narrower than HSE06's, which may itself be too wide."]}, "run_times": {"this_property": ["HSE06 single point with band energies (4 atoms, 147 k-points, bands at 8 k-points): 16 s on 16 vCPUs (AMD EPYC).", "r²SCAN+rVV10 single point with independent-particle optics (4 atoms, 256 k-points, 53 bands, k·p interpolation between the k-points): 27 s on 4 vCPUs (AMD EPYC).", "r²SCAN+rVV10 single point with independent-particle optics (4 atoms, 256 k-points, 1 k-point for the optics, 8 empty bands): 9 s on 4 vCPUs (AMD EPYC).", "Together these used 6.7 vCPU-minutes."]}}